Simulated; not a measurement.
{"formula": "La4MgIn2", "space_group": "R-3m", "property": "electric field gradients and quadrupole couplings", "method": {"name": "r²SCAN", "program": "dft", "known_error": "In our tests on 74 crystals, none a known magnet or with a U, 83 quadrupole couplings lay typically 10% from the measured ones, but small ones can be far off, and in four salts with nearly degenerate d orbitals Fe's Mössbauer splittings were mostly 1.6 to 3 times too large."}, "notes": ["The gradients are for atoms at rest. Vzz is the tensor's principal value of largest size. A coupling is the size of eQVzz/h, for the isotope's tabulated quadrupole moment Q (Stone, IAEA, INDC(NDS)-0833, 2021). A site's number counts its element's sites in the structure's order.", "Spin–orbit coupling is left out, which can move the gradients at and beside In. In our tests it moved some heavy elements' by next to nothing, and Bi's in Bi₂Se₃ by over half.", "The gradients are those of the magnetic state, whose order, uneven filling of the orbitals or slight distortion can give a site a gradient or an asymmetry that the structure's symmetry forbids. Where it makes a site's atoms differ, the largest is given. An NQR line leaves out the hyperfine field of that order, which would split it."], "caution": "Some of these results are doubtful; see the notes after them.", "structure": {"cell": {"a": 5.534, "c": 26.524}, "sites": [["La", "6c", 0, 0, 0.132], ["La", "6c", 0, 0, 0.3854], ["Mg", "3a", 0, 0, 0], ["In", "6c", 0, 0, 0.2574]], "relaxed_in": "r²SCAN", "starting_structure": "a calculated one from the Alexandria database"}, "values": {"sites": {"La1": {"Vzz_1e21_V_per_m2": -6.54, "asymmetry": 0.0, "isotope": "139La", "quadrupole_coupling_size_MHz": 32.6, "highest_NQR_line_MHz": 6.98}, "La2": {"Vzz_1e21_V_per_m2": 0.56, "asymmetry": 0.0, "isotope": "139La", "quadrupole_coupling_size_MHz": 2.78, "highest_NQR_line_MHz": 0.596}, "Mg": {"Vzz_1e21_V_per_m2": -0.23, "asymmetry": 0.0, "isotope": "25Mg", "quadrupole_coupling_size_MHz": 1.11, "highest_NQR_line_MHz": 0.334}, "In": {"Vzz_1e21_V_per_m2": -1.32, "asymmetry": 0.0, "Vzz_axis": "along c (towards a neighbouring La)", "isotope": "115In", "quadrupole_coupling_size_MHz": 24.7, "highest_NQR_line_MHz": 4.12}}}, "ground_state": {"method": "r²SCAN", "program": "dft", "energy_above_hull_meV_per_atom": 72, "magnetic_order": "antiferromagnetic", "kind_of_order_is_decided_in_this_method": false}, "notes_on_the_results": {"notes": ["By Löwdin's projections, In's p orbital along the axis of Vzz holds 0.89 electrons, and the two across it 0.87 each on average. These counts move charge from anions to cations, so they compare only between sites with like neighbours, and to about 0.03 electron. In our tests an imbalance of under 0.2 electron followed the gradient poorly.", "At La1, La2 and Mg, a coarser mesh of k-points may change the gradient by up to a quarter, or by 0.04 × 10²¹ V/m² where it is small.", "The remaining notes are on the crystal's structure and ground state.", "The magnetic order is undecided, since the lowest states are too close to rank with confidence. DFT often gives a metal weak moments that the real one lacks, so this one's may not be real."]}, "run_times": {"this_property": ["r²SCAN single point with electric field gradients, 2 runs (14 atoms, spin-polarised): 81 s (196 k-points) and 2.2 min (432 k-points) on 16 vCPUs (Intel Xeon).", "r²SCAN single point (14 atoms, 196 k-points, spin-polarised): 30 s on 16 vCPUs (AMD EPYC).", "Together these used 66 vCPU-minutes."]}}